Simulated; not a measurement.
{"series": "A molecule breaks one of a surface atom's bonds (the etchant: HF; the proton's relay: none; the surface: Ge(100)-(2×1), with one H on each dimer atom; the site: 1; the atom's end groups at first: F; the kind of bond: one to the solid; the earlier steps' gas: HF)", "what_changes": "the number of earlier steps on that atom, and where an atom has unlike bonds the one that breaks", "about": "These values are gathered from the members' own records, and the series may have further members that aren't given here. A pair of members is compared in the methods that have both. The methods disagree on it if two put it in opposite orders, each by more than any stated margin, and it's otherwise too close to tell if one is within that margin. Signs are counted likewise. A percentage is null where the mean size is within the margin. Agreement between methods doesn't show that they're right.", "quantities": [{"quantity": "the barrier from the lowest earlier minimum on the surface to the saddle, in eV", "methods_and_checks": ["Plane-wave PAW DFT on slabs in VASP 6.6.1, with no zero-point terms. A learned potential proposed the structures, r²SCAN+rVV10 converged them, and any other method is a single point on those. Where 17 saddles from the same search were set against experiments, mostly for small molecules on silicon and metals, r²SCAN+rVV10's energy from the gas was off by 0.38 eV on average (70% of their mean size), and too low in 16. Against seven measured activation energies of eliminations from silanes, halodisilanes and germanes in the gas, r²SCAN+rVV10 with zero-point terms was off by 0.18 eV on average (8%), and missed our mark on the changes between like reactions (0.28 eV off, or about 100% of their mean size). On those molecules ωB97M-V (7%) and CCSD(T) (5%) met our marks. The highest step of one atom's removal didn't predict the measured activation energies of eight whole etches of Si and SiO₂, and missed our mark. Three of those, all by halogens or their atoms, had a stage for which no path to a stable product was found, and the other five were off by 0.8 eV on average (about 80%). These checks, and any counts of repeated searches, are from calculations in our DFT code, another code. The quickest 26 of 28 steps that were searched afresh in both codes had the same sort of outcome, though in one a search found only a part of the path. Their r²SCAN+rVV10 barriers and other energies differed by a mean 0.018 eV (under 2%), and by at most 0.05 eV but for two reaction energies (0.13 and 0.28 eV), whose searches probably found different products. The other 2 weren't compared. RPBE has no dispersion term, so can put a state that dispersion binds, as it does a large adsorbed molecule, far too high. The methods' agreement is therefore also counted without it. A value “on a cluster” is a hybrid's on the slab, corrected to the named method on a cluster that is cut from it, and so isn't independent of that hybrid's."], "members": [{"member": "0, (*Ge)₂(*GeH)GeF, bond to *Ge (a back bond)", "r²SCAN+rVV10": 1.7, "HSE06-D3(BJ)": 1.87, "rev-vdW-DF2": 1.63, "RPBE": 1.71, "ωB97M-V on a cluster": 1.93}, {"member": "0, (*Ge)₂(*GeH)GeF, bond to *GeH (a dimer bond)", "r²SCAN+rVV10": 1.47, "HSE06-D3(BJ)": 1.55, "rev-vdW-DF2": 1.34, "RPBE": 1.38, "ωB97M-V on a cluster": 1.61}, {"member": "1, (*Ge)₂GeF₂, bond to *Ge (a back bond)", "r²SCAN+rVV10": 1.84, "HSE06-D3(BJ)": 2.03, "rev-vdW-DF2": 1.79, "RPBE": 1.82, "ωB97M-V on a cluster": 2.12}, {"member": "2, (*Ge)GeF₃, bond to *Ge (a back bond)", "note": "Its own record lists a doubt. Earlier steps left its group in a pit, and the value includes the relief of any strain there.", "r²SCAN+rVV10": 2.02, "HSE06-D3(BJ)": 2.25, "rev-vdW-DF2": 2.01, "RPBE": 2.2, "ωB97M-V on a cluster": 2.38}], "agreement": {"margin": 0.03, "all methods but RPBE and ωB97M-V on a cluster": {"on_each_member's_sign": {"agree": 4, "disagree": 0}, "on_each_pair's_order": {"agree": 6, "disagree": 0}}, "all methods": {"on_each_member's_sign": {"agree": 4, "disagree": 0}, "on_each_pair's_order": {"agree": 6, "disagree": 0}}, "HSE06-D3(BJ) against r²SCAN+rVV10": {"on_each_member's_sign": {"agree": 4, "disagree": 0}, "on_each_pair's_order": {"agree": 6, "disagree": 0}, "mean_difference": 0.167, "mean_absolute_difference_as_percent_of_the_mean_size": 9.5, "mean_absolute_difference_in_changes_between_members_as_percent_of_their_mean_size": 26.3}, "rev-vdW-DF2 against r²SCAN+rVV10": {"on_each_member's_sign": {"agree": 4, "disagree": 0}, "on_each_pair's_order": {"agree": 6, "disagree": 0}, "mean_difference": -0.065, "mean_absolute_difference_as_percent_of_the_mean_size": 3.7, "mean_absolute_difference_in_changes_between_members_as_percent_of_their_mean_size": 21.2}, "RPBE against r²SCAN+rVV10": {"on_each_member's_sign": {"agree": 4, "disagree": 0}, "on_each_pair's_order": {"agree": 6, "disagree": 0}, "mean_difference": 0.02, "mean_absolute_difference_as_percent_of_the_mean_size": 4.3, "mean_absolute_difference_in_changes_between_members_as_percent_of_their_mean_size": 46.9}, "ωB97M-V on a cluster against r²SCAN+rVV10": {"on_each_member's_sign": {"agree": 4, "disagree": 0}, "on_each_pair's_order": {"agree": 6, "disagree": 0}, "mean_difference": 0.253, "mean_absolute_difference_as_percent_of_the_mean_size": 14.4, "mean_absolute_difference_in_changes_between_members_as_percent_of_their_mean_size": 39.7}}}, {"quantity": "the largest rise on the whole way from the reactants to the products, any desorption included, in eV", "methods_and_checks": ["Plane-wave PAW DFT on slabs in VASP 6.6.1, with no zero-point terms. A learned potential proposed the structures, r²SCAN+rVV10 converged them, and any other method is a single point on those. Where 17 saddles from the same search were set against experiments, mostly for small molecules on silicon and metals, r²SCAN+rVV10's energy from the gas was off by 0.38 eV on average (70% of their mean size), and too low in 16. Against seven measured activation energies of eliminations from silanes, halodisilanes and germanes in the gas, r²SCAN+rVV10 with zero-point terms was off by 0.18 eV on average (8%), and missed our mark on the changes between like reactions (0.28 eV off, or about 100% of their mean size). On those molecules ωB97M-V (7%) and CCSD(T) (5%) met our marks. The highest step of one atom's removal didn't predict the measured activation energies of eight whole etches of Si and SiO₂, and missed our mark. Three of those, all by halogens or their atoms, had a stage for which no path to a stable product was found, and the other five were off by 0.8 eV on average (about 80%). These checks, and any counts of repeated searches, are from calculations in our DFT code, another code. The quickest 26 of 28 steps that were searched afresh in both codes had the same sort of outcome, though in one a search found only a part of the path. Their r²SCAN+rVV10 barriers and other energies differed by a mean 0.018 eV (under 2%), and by at most 0.05 eV but for two reaction energies (0.13 and 0.28 eV), whose searches probably found different products. The other 2 weren't compared. RPBE has no dispersion term, so can put a state that dispersion binds, as it does a large adsorbed molecule, far too high. The methods' agreement is therefore also counted without it. A value “on a cluster” is a hybrid's on the slab, corrected to the named method on a cluster that is cut from it, and so isn't independent of that hybrid's."], "members": [{"member": "0, (*Ge)₂(*GeH)GeF, bond to *Ge (a back bond)", "r²SCAN+rVV10": 1.7, "HSE06-D3(BJ)": 1.87, "rev-vdW-DF2": 1.63, "RPBE": 1.71, "ωB97M-V on a cluster": 1.93}, {"member": "0, (*Ge)₂(*GeH)GeF, bond to *GeH (a dimer bond)", "r²SCAN+rVV10": 1.47, "HSE06-D3(BJ)": 1.55, "rev-vdW-DF2": 1.34, "RPBE": 1.38, "ωB97M-V on a cluster": 1.61}, {"member": "1, (*Ge)₂GeF₂, bond to *Ge (a back bond)", "r²SCAN+rVV10": 1.84, "HSE06-D3(BJ)": 2.03, "rev-vdW-DF2": 1.79, "RPBE": 1.82, "ωB97M-V on a cluster": 2.12}, {"member": "2, (*Ge)GeF₃, bond to *Ge (a back bond)", "note": "Its own record lists a doubt. Earlier steps left its group in a pit, and the value includes the relief of any strain there.", "r²SCAN+rVV10": 2.02, "HSE06-D3(BJ)": 2.25, "rev-vdW-DF2": 2.01, "RPBE": 2.2, "ωB97M-V on a cluster": 2.38}], "agreement": {"margin": 0.03, "all methods but RPBE and ωB97M-V on a cluster": {"on_each_member's_sign": {"agree": 4, "disagree": 0}, "on_each_pair's_order": {"agree": 6, "disagree": 0}}, "all methods": {"on_each_member's_sign": {"agree": 4, "disagree": 0}, "on_each_pair's_order": {"agree": 6, "disagree": 0}}, "HSE06-D3(BJ) against r²SCAN+rVV10": {"on_each_member's_sign": {"agree": 4, "disagree": 0}, "on_each_pair's_order": {"agree": 6, "disagree": 0}, "mean_difference": 0.167, "mean_absolute_difference_as_percent_of_the_mean_size": 9.5, "mean_absolute_difference_in_changes_between_members_as_percent_of_their_mean_size": 26.3}, "rev-vdW-DF2 against r²SCAN+rVV10": {"on_each_member's_sign": {"agree": 4, "disagree": 0}, "on_each_pair's_order": {"agree": 6, "disagree": 0}, "mean_difference": -0.065, "mean_absolute_difference_as_percent_of_the_mean_size": 3.7, "mean_absolute_difference_in_changes_between_members_as_percent_of_their_mean_size": 21.2}, "RPBE against r²SCAN+rVV10": {"on_each_member's_sign": {"agree": 4, "disagree": 0}, "on_each_pair's_order": {"agree": 6, "disagree": 0}, "mean_difference": 0.02, "mean_absolute_difference_as_percent_of_the_mean_size": 4.3, "mean_absolute_difference_in_changes_between_members_as_percent_of_their_mean_size": 46.9}, "ωB97M-V on a cluster against r²SCAN+rVV10": {"on_each_member's_sign": {"agree": 4, "disagree": 0}, "on_each_pair's_order": {"agree": 6, "disagree": 0}, "mean_difference": 0.253, "mean_absolute_difference_as_percent_of_the_mean_size": 14.4, "mean_absolute_difference_in_changes_between_members_as_percent_of_their_mean_size": 39.7}}}, {"quantity": "the saddle's energy from the gas, in eV", "methods_and_checks": ["Plane-wave PAW DFT on slabs in VASP 6.6.1, with no zero-point terms. A learned potential proposed the structures, r²SCAN+rVV10 converged them, and any other method is a single point on those. Where 17 saddles from the same search were set against experiments, mostly for small molecules on silicon and metals, r²SCAN+rVV10's energy from the gas was off by 0.38 eV on average (70% of their mean size), and too low in 16. Against seven measured activation energies of eliminations from silanes, halodisilanes and germanes in the gas, r²SCAN+rVV10 with zero-point terms was off by 0.18 eV on average (8%), and missed our mark on the changes between like reactions (0.28 eV off, or about 100% of their mean size). On those molecules ωB97M-V (7%) and CCSD(T) (5%) met our marks. The highest step of one atom's removal didn't predict the measured activation energies of eight whole etches of Si and SiO₂, and missed our mark. Three of those, all by halogens or their atoms, had a stage for which no path to a stable product was found, and the other five were off by 0.8 eV on average (about 80%). These checks, and any counts of repeated searches, are from calculations in our DFT code, another code. The quickest 26 of 28 steps that were searched afresh in both codes had the same sort of outcome, though in one a search found only a part of the path. Their r²SCAN+rVV10 barriers and other energies differed by a mean 0.018 eV (under 2%), and by at most 0.05 eV but for two reaction energies (0.13 and 0.28 eV), whose searches probably found different products. The other 2 weren't compared. RPBE has no dispersion term, so can put a state that dispersion binds, as it does a large adsorbed molecule, far too high. The methods' agreement is therefore also counted without it. A value “on a cluster” is a hybrid's on the slab, corrected to the named method on a cluster that is cut from it, and so isn't independent of that hybrid's."], "members": [{"member": "0, (*Ge)₂(*GeH)GeF, bond to *Ge (a back bond)", "r²SCAN+rVV10": 1.14, "HSE06-D3(BJ)": 1.38, "rev-vdW-DF2": 1.12, "RPBE": 1.51, "ωB97M-V on a cluster": 1.42}, {"member": "0, (*Ge)₂(*GeH)GeF, bond to *GeH (a dimer bond)", "r²SCAN+rVV10": 0.91, "HSE06-D3(BJ)": 1.07, "rev-vdW-DF2": 0.83, "RPBE": 1.16, "ωB97M-V on a cluster": 1.12}, {"member": "1, (*Ge)₂GeF₂, bond to *Ge (a back bond)", "r²SCAN+rVV10": 1.36, "HSE06-D3(BJ)": 1.62, "rev-vdW-DF2": 1.35, "RPBE": 1.68, "ωB97M-V on a cluster": 1.71}, {"member": "2, (*Ge)GeF₃, bond to *Ge (a back bond)", "note": "Its own record lists a doubt. Earlier steps left its group in a pit, and the value includes the relief of any strain there.", "r²SCAN+rVV10": 1.58, "HSE06-D3(BJ)": 1.89, "rev-vdW-DF2": 1.62, "RPBE": 2.08, "ωB97M-V on a cluster": 2.02}], "agreement": {"margin": 0.03, "all methods but RPBE and ωB97M-V on a cluster": {"on_each_member's_sign": {"agree": 4, "disagree": 0}, "on_each_pair's_order": {"agree": 6, "disagree": 0}}, "all methods": {"on_each_member's_sign": {"agree": 4, "disagree": 0}, "on_each_pair's_order": {"agree": 6, "disagree": 0}}, "HSE06-D3(BJ) against r²SCAN+rVV10": {"on_each_member's_sign": {"agree": 4, "disagree": 0}, "on_each_pair's_order": {"agree": 6, "disagree": 0}, "mean_difference": 0.242, "mean_absolute_difference_as_percent_of_the_mean_size": 19.4, "mean_absolute_difference_in_changes_between_members_as_percent_of_their_mean_size": 21.1}, "rev-vdW-DF2 against r²SCAN+rVV10": {"on_each_member's_sign": {"agree": 4, "disagree": 0}, "on_each_pair's_order": {"agree": 6, "disagree": 0}, "mean_difference": -0.0175, "mean_absolute_difference_as_percent_of_the_mean_size": 3.0, "mean_absolute_difference_in_changes_between_members_as_percent_of_their_mean_size": 16.6}, "RPBE against r²SCAN+rVV10": {"on_each_member's_sign": {"agree": 4, "disagree": 0}, "on_each_pair's_order": {"agree": 6, "disagree": 0}, "mean_difference": 0.36, "mean_absolute_difference_as_percent_of_the_mean_size": 28.9, "mean_absolute_difference_in_changes_between_members_as_percent_of_their_mean_size": 35.9}, "ωB97M-V on a cluster against r²SCAN+rVV10": {"on_each_member's_sign": {"agree": 4, "disagree": 0}, "on_each_pair's_order": {"agree": 6, "disagree": 0}, "mean_difference": 0.32, "mean_absolute_difference_as_percent_of_the_mean_size": 25.7, "mean_absolute_difference_in_changes_between_members_as_percent_of_their_mean_size": 34.1}}}, {"quantity": "the adsorption energy, in eV", "methods_and_checks": ["Plane-wave PAW DFT on slabs in VASP 6.6.1, with no zero-point terms. A learned potential proposed the structures, r²SCAN+rVV10 converged them, and any other method is a single point on those. Where 17 saddles from the same search were set against experiments, mostly for small molecules on silicon and metals, r²SCAN+rVV10's energy from the gas was off by 0.38 eV on average (70% of their mean size), and too low in 16. Against seven measured activation energies of eliminations from silanes, halodisilanes and germanes in the gas, r²SCAN+rVV10 with zero-point terms was off by 0.18 eV on average (8%), and missed our mark on the changes between like reactions (0.28 eV off, or about 100% of their mean size). On those molecules ωB97M-V (7%) and CCSD(T) (5%) met our marks. The highest step of one atom's removal didn't predict the measured activation energies of eight whole etches of Si and SiO₂, and missed our mark. Three of those, all by halogens or their atoms, had a stage for which no path to a stable product was found, and the other five were off by 0.8 eV on average (about 80%). These checks, and any counts of repeated searches, are from calculations in our DFT code, another code. The quickest 26 of 28 steps that were searched afresh in both codes had the same sort of outcome, though in one a search found only a part of the path. Their r²SCAN+rVV10 barriers and other energies differed by a mean 0.018 eV (under 2%), and by at most 0.05 eV but for two reaction energies (0.13 and 0.28 eV), whose searches probably found different products. The other 2 weren't compared. RPBE has no dispersion term, so can put a state that dispersion binds, as it does a large adsorbed molecule, far too high. The methods' agreement is therefore also counted without it. A value “on a cluster” is a hybrid's on the slab, corrected to the named method on a cluster that is cut from it, and so isn't independent of that hybrid's."], "members": [{"member": "0, (*Ge)₂(*GeH)GeF, bond to *Ge (a back bond)", "r²SCAN+rVV10": -0.56, "HSE06-D3(BJ)": -0.48, "rev-vdW-DF2": -0.51, "RPBE": -0.2, "ωB97M-V on a cluster": -0.51}, {"member": "0, (*Ge)₂(*GeH)GeF, bond to *GeH (a dimer bond)", "r²SCAN+rVV10": -0.56, "HSE06-D3(BJ)": -0.49, "rev-vdW-DF2": -0.52, "RPBE": -0.22, "ωB97M-V on a cluster": -0.49}, {"member": "1, (*Ge)₂GeF₂, bond to *Ge (a back bond)", "r²SCAN+rVV10": -0.48, "HSE06-D3(BJ)": -0.41, "rev-vdW-DF2": -0.44, "RPBE": -0.13, "ωB97M-V on a cluster": -0.41}, {"member": "2, (*Ge)GeF₃, bond to *Ge (a back bond)", "note": "Its own record lists a doubt. Earlier steps left its group in a pit, and the value includes the relief of any strain there.", "r²SCAN+rVV10": -0.44, "HSE06-D3(BJ)": -0.36, "rev-vdW-DF2": -0.39, "RPBE": -0.12, "ωB97M-V on a cluster": -0.36}], "agreement": {"margin": 0.03, "all methods but RPBE and ωB97M-V on a cluster": {"on_each_member's_sign": {"agree": 4, "disagree": 0}, "on_each_pair's_order": {"agree": 5, "disagree": 0, "too_close_to_tell": 1}}, "all methods": {"on_each_member's_sign": {"agree": 4, "disagree": 0}, "on_each_pair's_order": {"agree": 4, "disagree": 0, "too_close_to_tell": 2}}, "HSE06-D3(BJ) against r²SCAN+rVV10": {"on_each_member's_sign": {"agree": 4, "disagree": 0}, "on_each_pair's_order": {"agree": 5, "disagree": 0, "too_close_to_tell": 1}, "mean_difference": 0.075, "mean_absolute_difference_as_percent_of_the_mean_size": 14.7, "mean_absolute_difference_in_changes_between_members_as_percent_of_their_mean_size": 9.1}, "rev-vdW-DF2 against r²SCAN+rVV10": {"on_each_member's_sign": {"agree": 4, "disagree": 0}, "on_each_pair's_order": {"agree": 5, "disagree": 0, "too_close_to_tell": 1}, "mean_difference": 0.045, "mean_absolute_difference_as_percent_of_the_mean_size": 8.8, "mean_absolute_difference_in_changes_between_members_as_percent_of_their_mean_size": 9.1}, "RPBE against r²SCAN+rVV10": {"on_each_member's_sign": {"agree": 4, "disagree": 0}, "on_each_pair's_order": {"agree": 4, "disagree": 0, "too_close_to_tell": 2}, "mean_difference": 0.343, "mean_absolute_difference_as_percent_of_the_mean_size": 67.2, "mean_absolute_difference_in_changes_between_members_as_percent_of_their_mean_size": 29.5}, "ωB97M-V on a cluster against r²SCAN+rVV10": {"on_each_member's_sign": {"agree": 4, "disagree": 0}, "on_each_pair's_order": {"agree": 5, "disagree": 0, "too_close_to_tell": 1}, "mean_difference": 0.0675, "mean_absolute_difference_as_percent_of_the_mean_size": 13.2, "mean_absolute_difference_in_changes_between_members_as_percent_of_their_mean_size": 20.5}}}, {"quantity": "the reaction energy, in eV", "methods_and_checks": ["Plane-wave PAW DFT on slabs in VASP 6.6.1, with no zero-point terms. A learned potential proposed the structures, r²SCAN+rVV10 converged them, and any other method is a single point on those. Where 17 saddles from the same search were set against experiments, mostly for small molecules on silicon and metals, r²SCAN+rVV10's energy from the gas was off by 0.38 eV on average (70% of their mean size), and too low in 16. Against seven measured activation energies of eliminations from silanes, halodisilanes and germanes in the gas, r²SCAN+rVV10 with zero-point terms was off by 0.18 eV on average (8%), and missed our mark on the changes between like reactions (0.28 eV off, or about 100% of their mean size). On those molecules ωB97M-V (7%) and CCSD(T) (5%) met our marks. The highest step of one atom's removal didn't predict the measured activation energies of eight whole etches of Si and SiO₂, and missed our mark. Three of those, all by halogens or their atoms, had a stage for which no path to a stable product was found, and the other five were off by 0.8 eV on average (about 80%). These checks, and any counts of repeated searches, are from calculations in our DFT code, another code. The quickest 26 of 28 steps that were searched afresh in both codes had the same sort of outcome, though in one a search found only a part of the path. Their r²SCAN+rVV10 barriers and other energies differed by a mean 0.018 eV (under 2%), and by at most 0.05 eV but for two reaction energies (0.13 and 0.28 eV), whose searches probably found different products. The other 2 weren't compared. RPBE has no dispersion term, so can put a state that dispersion binds, as it does a large adsorbed molecule, far too high. The methods' agreement is therefore also counted without it. A value “on a cluster” is a hybrid's on the slab, corrected to the named method on a cluster that is cut from it, and so isn't independent of that hybrid's."], "members": [{"member": "0, (*Ge)₂(*GeH)GeF, bond to *Ge (a back bond)", "r²SCAN+rVV10": -0.01, "HSE06-D3(BJ)": 0.21, "rev-vdW-DF2": 0.1, "RPBE": 0.43, "ωB97M-V on a cluster": 0.07}, {"member": "0, (*Ge)₂(*GeH)GeF, bond to *GeH (a dimer bond)", "r²SCAN+rVV10": -0.66, "HSE06-D3(BJ)": -0.5, "rev-vdW-DF2": -0.54, "RPBE": -0.16, "ωB97M-V on a cluster": -0.65}, {"member": "1, (*Ge)₂GeF₂, bond to *Ge (a back bond)", "r²SCAN+rVV10": -0.13, "HSE06-D3(BJ)": 0.06, "rev-vdW-DF2": 0.0, "RPBE": 0.29, "ωB97M-V on a cluster": -0.1}, {"member": "2, (*Ge)GeF₃, bond to *Ge (a back bond)", "note": "Its own record lists a doubt. Earlier steps left its group in a pit, and the value includes the relief of any strain there.", "r²SCAN+rVV10": 0.48, "HSE06-D3(BJ)": 0.54, "rev-vdW-DF2": 0.58, "RPBE": -0.04, "ωB97M-V on a cluster": 0.44}], "agreement": {"margin": 0.03, "all methods but RPBE and ωB97M-V on a cluster": {"on_each_member's_sign": {"agree": 2, "disagree": 1, "too_close_to_tell": 1}, "on_each_pair's_order": {"agree": 6, "disagree": 0}}, "all methods": {"on_each_member's_sign": {"agree": 1, "disagree": 2, "too_close_to_tell": 1}, "on_each_pair's_order": {"agree": 4, "disagree": 2}}, "HSE06-D3(BJ) against r²SCAN+rVV10": {"on_each_member's_sign": {"agree": 2, "disagree": 1, "too_close_to_tell": 1}, "on_each_pair's_order": {"agree": 6, "disagree": 0}, "mean_difference": 0.158, "mean_absolute_difference_as_percent_of_the_mean_size": 49.2, "mean_absolute_difference_in_changes_between_members_as_percent_of_their_mean_size": 14.4}, "rev-vdW-DF2 against r²SCAN+rVV10": {"on_each_member's_sign": {"agree": 2, "disagree": 0, "too_close_to_tell": 2}, "on_each_pair's_order": {"agree": 6, "disagree": 0}, "mean_difference": 0.115, "mean_absolute_difference_as_percent_of_the_mean_size": 35.9, "mean_absolute_difference_in_changes_between_members_as_percent_of_their_mean_size": 2.8}, "RPBE against r²SCAN+rVV10": {"on_each_member's_sign": {"agree": 1, "disagree": 2, "too_close_to_tell": 1}, "on_each_pair's_order": {"agree": 4, "disagree": 2}, "mean_difference": 0.21, "mean_absolute_difference_as_percent_of_the_mean_size": 146.9, "mean_absolute_difference_in_changes_between_members_as_percent_of_their_mean_size": 87.0}, "ωB97M-V on a cluster against r²SCAN+rVV10": {"on_each_member's_sign": {"agree": 3, "disagree": 0, "too_close_to_tell": 1}, "on_each_pair's_order": {"agree": 6, "disagree": 0}, "mean_difference": 0.02, "mean_absolute_difference_as_percent_of_the_mean_size": 12.5, "mean_absolute_difference_in_changes_between_members_as_percent_of_their_mean_size": 10.7}}}]}